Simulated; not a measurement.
{"material": "β-AlGaO₃/β-Al₀.₇₅Ga₁.₂₅O₃ on β-AlGaO₃(001)", "family": "junctions of β-Ga₂O₃'s alloys", "design": {"substrate": "beta-AlGaO3", "face": "001", "first": "beta-AlGaO3", "second": "beta-Al0.75Ga1.25O3"}, "junction": "β-AlGaO₃/β-Al₀.₇₅Ga₁.₂₅O₃ on β-AlGaO₃(001)", "structure": "β-gallia", "substrate": "β-AlGaO₃", "face": "(001)", "method": {"program": "dft", "version": "0.2.0 for most permittivities and relaxations of superlattices", "settings": "PAW at 520 eV. Each layer is relaxed in r²SCAN as a strained bulk crystal. Its band edges are those of a dielectric-dependent hybrid, which is PBE0 with its share of exact exchange set once to the inverse of the layer's electronic permittivity in r²SCAN. r²SCAN adds the shifts from a finer k-mesh and from spin–orbit coupling. The potentials at the atoms of an r²SCAN superlattice line up the two layers, whose middles are held while the interfaces relax, and the barriers are the mean of its two interfaces'."}, "check_against_measurements": {"summary": "The barrier for electrons was compared with 10 measured junctions of β-(Al,Ga)₂O₃ on β-Ga₂O₃ (Bhuiyan et al., 2020, 2021 and 2023; Wakabayashi et al., 2018), each a valence offset from photoemission plus measured gaps, with up to 52% Al, which was rounded to eighths. Its mean error was 0.07 eV in a value and 0.12 eV in a change between two junctions, but nine of the ten come from one laboratory and are uncertain by 0.15 to 0.2 eV, and four are on (100), which isn't offered here since its calculated value depends by up to 0.2 eV on where the alloy's cell is cut. The barrier for holes, on which the type of alignment rests, failed its check, and the face's effect, alloys with In or more Al, other substrates and the gaps are unchecked.", "properties": {"barrier for electrons": {"bar": "met", "least_change_taken_as_resolved": "0.2 eV"}}, "failed": {"barrier for holes": "an error in a change of 0.133 eV, against a bar of 0.06 and 0.125 for predicting no change"}}, "warnings": "An alloy is one small ordered cell, the interfaces are undoped, and the atoms don't vibrate. Whether a layer could be grown, or would relax its strain, separate or take another structure, is untested.", "definitions": "The barrier for electrons is the second layer's conduction edge less the first's, and that for holes is the first's valence edge less the second's. Of the four methods, the last is the result, and the only one that the check against measurements speaks of. The substrate only sets the lattice in the plane. Strain is positive under tension, against a lattice that in an alloy is interpolated linearly between calculated ones.", "barriers_from_the_first_layer_into_the_second_eV": {"r²SCAN": {"electrons": -0.255, "holes": 0.019}, "HSE06": {"electrons": -0.244, "holes": -0.006}, "dielectric-dependent hybrid": {"electrons": -0.281, "holes": -0.074}, "that hybrid with spin–orbit coupling": {"electrons": -0.281, "holes": -0.074}}, "calculated_alignment": "between straddling and staggered, as one barrier is under 0.1 eV", "layers": [{"material": "β-AlGaO₃", "is_an_ordered_model_of_an_alloy": true, "strains_along_the_cell_vectors_in_the_plane_percent": [0.0, 0.0], "principal_strains_in_the_plane_percent": [0.0, 0.0], "strain_along_the_growth_percent": -0.18, "mean_bonds_A": {"Al–O": 1.931, "Ga–O in tetrahedra": 1.842}, "electronic_permittivity_r2scan": 3.34, "share_of_exact_exchange": 0.299, "orbitals_of_the_edges_r2scan": {"valence": {"O 2p": 0.982, "Ga 4p": 0.007}, "conduction": {"O 2s": 0.309, "O 2p": 0.058, "Al 3s": 0.198, "Ga 4s": 0.426, "Ga 4p": 0.008}}, "gap_eV": {"r²SCAN": 3.946, "HSE06": 5.096, "dielectric-dependent hybrid": 6.348, "that hybrid with spin–orbit coupling": 6.349}, "structure_before_relaxing_A": {"symbols": ["O", "O", "O", "O", "O", "O", "O", "O", "O", "O", "O", "O", "Al", "Al", "Al", "Al", "Ga", "Ga", "Ga", "Ga"], "cell": [[12.031, 0.0, 0.0], [0.0, 2.974, 0.0], [-1.37547, 0.0, 5.545978]], "positions": [[1.833813, 0.0, 0.610058], [7.849313, 1.487, 0.610058], [5.61388, 0.0, 1.425316], [11.62938, 1.487, 1.425316], [9.348556, 0.0, 2.423593], [3.333056, 1.487, 2.423593], [1.306973, 0.0, 3.122386], [7.322473, 1.487, 3.122386], [5.04165, 0.0, 4.120662], [-0.97385, 1.487, 4.120662], [8.821716, 0.0, 4.935921], [2.806216, 1.487, 4.935921], [7.508562, 0.0, 1.741437], [1.493062, 1.487, 1.741437], [3.146967, 0.0, 3.804541], [9.162467, 1.487, 3.804541], [10.666239, 0.0, 1.136926], [4.650739, 1.487, 1.136926], [-0.010709, 0.0, 4.409053], [6.004791, 1.487, 4.409053]]}, "structure_after_relaxing_A": {"symbols": ["O", "O", "O", "O", "O", "O", "O", "O", "O", "O", "O", "O", "Al", "Al", "Al", "Al", "Ga", "Ga", "Ga", "Ga"], "cell": [[12.031, 0.0, 0.0], [0.0, 2.974, 0.0], [-1.41516, 0.0, 5.535791]], "positions": [[1.809234, -0.0, 0.648002], [7.824734, 1.487, 0.648002], [5.663588, -0.0, 1.438131], [11.679088, 1.487, 1.438131], [9.301031, -0.0, 2.425845], [3.285531, 1.487, 2.425845], [1.314809, -0.0, 3.109946], [7.330309, 1.487, 3.109946], [4.952252, -0.0, 4.09766], [-1.063248, 1.487, 4.09766], [8.806607, -0.0, 4.887789], [2.791107, 1.487, 4.887789], [7.492344, -0.0, 1.759351], [1.476844, 1.487, 1.759351], [3.123496, -0.0, 3.77644], [9.138996, 1.487, 3.77644], [10.650722, -0.0, 1.130637], [4.635222, 1.487, 1.130637], [-0.034882, -0.0, 4.405154], [5.980618, 1.487, 4.405154]]}}, {"material": "β-Al₀.₇₅Ga₁.₂₅O₃", "is_an_ordered_model_of_an_alloy": true, "strains_along_the_cell_vectors_in_the_plane_percent": [-0.46, -0.57], "principal_strains_in_the_plane_percent": [-0.57, -0.46], "strain_along_the_growth_percent": 0.17, "mean_bonds_A": {"Al–O": 1.93, "Ga–O": 1.983, "Ga–O in tetrahedra": 1.84}, "electronic_permittivity_r2scan": 3.44, "share_of_exact_exchange": 0.29, "orbitals_of_the_edges_r2scan": {"valence": {"O 2p": 0.98, "Ga 4p": 0.008}, "conduction": {"O 2s": 0.309, "O 2p": 0.053, "Al 3s": 0.129, "Ga 4s": 0.495, "Ga 4p": 0.012}}, "gap_eV": {"r²SCAN": 3.711, "HSE06": 4.846, "dielectric-dependent hybrid": 5.993, "that hybrid with spin–orbit coupling": 5.994}, "structure_before_relaxing_A": {"symbols": ["O", "O", "O", "O", "O", "O", "O", "O", "O", "O", "O", "O", "Al", "Al", "Al", "Ga", "Ga", "Ga", "Ga", "Ga"], "cell": [[12.031, 0.0, 0.0], [0.0, 2.974, 0.0], [-1.382678, 0.0, 5.587144]], "positions": [[1.83302, 0.0, 0.614586], [7.84852, 1.487, 0.614586], [5.612028, 0.0, 1.435896], [11.627528, 1.487, 1.435896], [9.345407, 0.0, 2.441582], [3.329907, 1.487, 2.441582], [1.302915, 0.0, 3.145562], [7.318415, 1.487, 3.145562], [5.036294, 0.0, 4.151248], [-0.979206, 1.487, 4.151248], [8.815301, 0.0, 4.972558], [2.799801, 1.487, 4.972558], [7.506299, 0.0, 1.754363], [1.490799, 1.487, 1.754363], [3.142023, 0.0, 3.832781], [9.157523, 1.487, 3.832781], [10.664761, 0.0, 1.145364], [4.649261, 1.487, 1.145364], [-0.016439, 0.0, 4.441779], [5.999061, 1.487, 4.441779]]}, "structure_after_relaxing_A": {"symbols": ["O", "O", "O", "O", "O", "O", "O", "O", "O", "O", "O", "O", "Al", "Al", "Al", "Ga", "Ga", "Ga", "Ga", "Ga"], "cell": [[12.031, 0.0, 0.0], [0.0, 2.974, 0.0], [-1.403, 0.0, 5.579651]], "positions": [[1.840048, -0.0, 0.675806], [7.796751, 1.487, 0.639458], [5.639546, 0.0, 1.425404], [11.703074, 1.487, 1.455882], [9.294291, -0.0, 2.404518], [3.300584, 1.487, 2.45031], [1.337655, 0.0, 3.130932], [7.278413, 1.487, 3.095529], [4.951289, -0.0, 4.130136], [-0.983044, 1.487, 4.155051], [8.772342, -0.0, 4.98082], [2.783936, 1.487, 4.915155], [7.466563, -0.0, 1.750045], [1.49967, 1.487, 1.789263], [3.138944, 0.0, 3.7985], [9.150913, 1.487, 3.812808], [10.676713, 0.0, 1.159334], [4.618156, 1.487, 1.119122], [0.037066, 0.0, 4.471223], [5.977089, 1.487, 4.437217]]}}], "superlattice": {"thicknesses_A": {"β-Al₀.₇₅Ga₁.₂₅O₃": 13.9, "β-AlGaO₃": 13.8}, "atoms_held": [1, 4, 7, 10, 13, 16, 19, 21, 23, 25, 26, 28, 31, 34, 37, 39, 41, 44, 46, 48, 51, 53, 54, 56, 58, 60, 63, 66, 69, 72, 75, 78, 80, 82, 85, 88, 91, 93, 95, 98], "structure_before_relaxing_A": {"symbols": ["O", "O", "O", "O", "O", "O", "O", "O", "O", "O", "O", "O", "O", "O", "O", "O", "O", "O", "O", "O", "O", "O", "O", "O", "O", "O", "O", "O", "O", "O", "Al", "Al", "Al", "Al", "Al", "Al", "Al", "Al", "Ga", "Ga", "Ga", "Ga", "Ga", "Ga", "Ga", "Ga", "Ga", "Ga", "Ga", "Ga", "O", "O", "O", "O", "O", "O", "O", "O", "O", "O", "O", "O", "O", "O", "O", "O", "O", "O", "O", "O", "O", "O", "O", "O", "O", "O", "O", "O", "O", "O", "Al", "Al", "Al", "Al", "Al", "Al", "Al", "Al", "Al", "Al", "Ga", "Ga", "Ga", "Ga", "Ga", "Ga", "Ga", "Ga", "Ga", "Ga"], "cell": [[12.031, 0.0, 0.0], [0.0, 2.974, 0.0], [4.9856, 0.0, 27.788605]], "positions": [[1.840048, 0.0, 0.675806], [12.468048, 0.0, 6.255457], [11.065048, 0.0, 11.835108], [7.796751, 1.487, 0.639458], [6.393751, 1.487, 6.219109], [4.990751, 1.487, 11.79876], [5.639546, 0.0, 1.425404], [4.236546, 0.0, 7.005055], [2.833546, 0.0, 12.584706], [11.703074, 1.487, 1.455882], [10.300074, 1.487, 7.035533], [8.897074, 1.487, 12.615184], [9.294291, 0.0, 2.404518], [7.891291, 0.0, 7.984169], [6.488291, 0.0, 13.56382], [3.300584, 1.487, 2.45031], [1.897584, 1.487, 8.029961], [12.525584, 1.487, 13.609612], [1.337655, 0.0, 3.130932], [11.965655, 0.0, 8.710583], [7.278413, 1.487, 3.095529], [5.875413, 1.487, 8.67518], [4.951289, 0.0, 4.130136], [3.548289, 0.0, 9.709787], [11.047956, 1.487, 4.155051], [9.644956, 1.487, 9.734702], [8.772342, 0.0, 4.98082], [7.369342, 0.0, 10.560471], [2.783936, 1.487, 4.915155], [13.411936, 1.487, 10.494806], [7.466563, 0.0, 1.750045], [6.063563, 0.0, 7.329696], [4.660563, 0.0, 12.909347], [1.49967, 1.487, 1.789263], [12.12767, 1.487, 7.368914], [10.72467, 1.487, 12.948565], [3.138944, 0.0, 3.7985], [1.735944, 0.0, 9.378151], [9.150913, 1.487, 3.812808], [7.747913, 1.487, 9.392459], [10.676713, 0.0, 1.159334], [9.273713, 0.0, 6.738985], [7.870713, 0.0, 12.318636], [4.618156, 1.487, 1.119122], [3.215156, 1.487, 6.698773], [13.843156, 1.487, 12.278424], [12.068066, 0.0, 4.471223], [10.665066, 0.0, 10.050874], [5.977089, 1.487, 4.437217], [4.574089, 1.487, 10.016868], [9.625154, 0.0, 17.365025], [8.209994, 0.0, 22.900816], [3.609654, 1.487, 17.365025], [14.225494, 1.487, 22.900816], [13.479508, 0.0, 18.155154], [12.064348, 0.0, 23.690945], [7.464008, 1.487, 18.155154], [6.048848, 1.487, 23.690945], [5.085951, 0.0, 19.142868], [15.701791, 0.0, 24.678659], [11.101451, 1.487, 19.142868], [9.686291, 1.487, 24.678659], [10.545889, 0.0, 14.291178], [9.130729, 0.0, 19.826969], [7.715569, 0.0, 25.36276], [4.530389, 1.487, 14.291178], [15.146229, 1.487, 19.826969], [13.731069, 1.487, 25.36276], [14.183332, 0.0, 15.278892], [12.768172, 0.0, 20.814683], [11.353012, 0.0, 26.350474], [8.167832, 1.487, 15.278892], [6.752672, 1.487, 20.814683], [5.337512, 1.487, 26.350474], [6.006687, 0.0, 16.069021], [4.591527, 0.0, 21.604812], [15.207367, 0.0, 27.140603], [12.022187, 1.487, 16.069021], [10.607027, 1.487, 21.604812], [9.191867, 1.487, 27.140603], [15.308264, 0.0, 18.476374], [13.893104, 0.0, 24.012165], [9.292764, 1.487, 18.476374], [7.877604, 1.487, 24.012165], [12.354576, 0.0, 14.957672], [10.939416, 0.0, 20.493463], [9.524256, 0.0, 26.029254], [6.339076, 1.487, 14.957672], [4.923916, 1.487, 20.493463], [15.539756, 1.487, 26.029254], [6.435642, 0.0, 17.84766], [5.020482, 0.0, 23.383451], [12.451142, 1.487, 17.84766], [11.035982, 1.487, 23.383451], [9.196198, 0.0, 15.586386], [7.781038, 0.0, 21.122177], [6.365878, 0.0, 26.657968], [3.180698, 1.487, 15.586386], [13.796538, 1.487, 21.122177], [12.381378, 1.487, 26.657968]]}, "structure_after_relaxing_A": {"symbols": ["O", "O", "O", "O", "O", "O", "O", "O", "O", "O", "O", "O", "O", "O", "O", "O", "O", "O", "O", "O", "O", "O", "O", "O", "O", "O", "O", "O", "O", "O", "Al", "Al", "Al", "Al", "Al", "Al", "Al", "Al", "Ga", "Ga", "Ga", "Ga", "Ga", "Ga", "Ga", "Ga", "Ga", "Ga", "Ga", "Ga", "O", "O", "O", "O", "O", "O", "O", "O", "O", "O", "O", "O", "O", "O", "O", "O", "O", "O", "O", "O", "O", "O", "O", "O", "O", "O", "O", "O", "O", "O", "Al", "Al", "Al", "Al", "Al", "Al", "Al", "Al", "Al", "Al", "Ga", "Ga", "Ga", "Ga", "Ga", "Ga", "Ga", "Ga", "Ga", "Ga"], "cell": [[12.031, 0.0, 0.0], [0.0, 2.974, 0.0], [4.9856, 0.0, 27.788605]], "positions": [[1.813118, 0.0, 0.66415], [12.468048, 0.0, 6.255457], [11.058898, 0.0, 11.833834], [7.813035, 1.487, 0.647549], [6.393751, 1.487, 6.219109], [5.000761, 1.487, 11.804022], [5.649373, -0.0, 1.43299], [4.236546, 0.0, 7.005055], [2.847694, 0.0, 12.59638], [11.6868, 1.487, 1.458787], [10.300074, 1.487, 7.035533], [8.888277, 1.487, 12.607732], [9.298739, 0.0, 2.401522], [7.891291, 0.0, 7.984169], [6.492058, -0.0, 13.598024], [3.293694, 1.487, 2.445691], [1.897584, 1.487, 8.029961], [12.520023, 1.487, 13.603982], [1.333482, -0.0, 3.128521], [11.965655, 0.0, 8.710583], [7.282493, 1.487, 3.099889], [5.875413, 1.487, 8.67518], [4.949726, -0.0, 4.128369], [3.548289, 0.0, 9.709787], [11.04765, 1.487, 4.163529], [9.644956, 1.487, 9.734702], [8.772342, 0.0, 4.98082], [7.364048, -0.0, 10.562197], [2.783936, 1.487, 4.915155], [13.417645, 1.487, 10.499767], [7.474266, 0.0, 1.758526], [6.063563, 0.0, 7.329696], [4.67978, 0.0, 12.917555], [1.485115, 1.487, 1.78078], [12.12767, 1.487, 7.368914], [10.715726, 1.487, 12.942955], [3.134141, -0.0, 3.794907], [1.735944, 0.0, 9.378151], [9.156878, 1.487, 3.811091], [7.747913, 1.487, 9.392459], [10.666644, 0.0, 1.131147], [9.273713, 0.0, 6.738985], [7.85523, 0.0, 12.324824], [4.625574, 1.487, 1.132152], [3.215156, 1.487, 6.698773], [13.851644, 1.487, 12.283192], [12.068066, 0.0, 4.471223], [10.663514, 0.0, 10.049178], [5.977089, 1.487, 4.437217], [4.575995, 1.487, 10.019075], [9.621782, -0.0, 17.361944], [8.209994, 0.0, 22.900816], [3.609914, 1.487, 17.362132], [14.225494, 1.487, 22.900816], [13.479508, 0.0, 18.155154], [12.065008, -0.0, 23.6907], [7.464008, 1.487, 18.155154], [6.048451, 1.487, 23.690433], [5.085951, 0.0, 19.142868], [15.70492, -0.0, 24.680542], [11.101451, 1.487, 19.142868], [9.685094, 1.487, 24.678179], [10.544839, -0.0, 14.289546], [9.130729, 0.0, 19.826969], [7.71353, 0.0, 25.363294], [4.523616, 1.487, 14.276792], [15.146229, 1.487, 19.826969], [13.733059, 1.487, 25.366055], [14.185815, 0.0, 15.274158], [12.768172, 0.0, 20.814683], [11.349105, -0.0, 26.347503], [8.163137, 1.487, 15.267231], [6.752672, 1.487, 20.814683], [5.34506, 1.487, 26.359699], [6.003885, -0.0, 16.064848], [4.591527, 0.0, 21.604812], [15.219411, -0.0, 27.14301], [12.025377, 1.487, 16.066287], [10.607027, 1.487, 21.604812], [9.183005, 1.487, 27.140096], [15.308264, 0.0, 18.476374], [13.894059, -0.0, 24.015244], [9.292764, 1.487, 18.476374], [7.876622, 1.487, 24.013478], [12.359592, 0.0, 14.954357], [10.939416, 0.0, 20.493463], [9.521456, -0.0, 26.029738], [6.328983, 1.487, 14.951025], [4.923916, 1.487, 20.493463], [15.545686, 1.487, 26.031701], [6.434285, -0.0, 17.846222], [5.020482, 0.0, 23.383451], [12.451506, 1.487, 17.846654], [11.035982, 1.487, 23.383451], [9.192353, -0.0, 15.58414], [7.781038, 0.0, 21.122177], [6.373896, 0.0, 26.670564], [3.181462, 1.487, 15.581967], [13.796538, 1.487, 21.122177], [12.377104, 1.487, 26.657743]]}}, "run_times": ["r²SCAN relaxation of a strained layer in the DFT code, 2 runs (20 atoms): 29 to 44 s each on 16 vCPUs (AMD EPYC, Intel Xeon).", "r²SCAN bands and permittivity of a strained layer in the DFT code, 2 runs (20 atoms): 99 to 173 s each on 16 vCPUs (AMD EPYC).", "r²SCAN, HSE06, dielectric-dependent hybrid and spin–orbit levels of a strained layer in the DFT code, 2 runs (20 atoms): 83 to 166 s each on 16 vCPUs (AMD EPYC, Intel Xeon).", "r²SCAN relaxation of the superlattice (100 atoms): 91 s on 16 vCPUs (AMD EPYC)."]}